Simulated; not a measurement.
{"formula": "Rb6SnBr8", "space_group": "R-3", "property": "spin–orbit splittings at the band edges", "method": {"name": "r²SCAN with spin–orbit coupling", "program": "dft", "known_error": "In our tests on 11 semiconductors with no atom heavier than tellurium, r²SCAN's split-off energies were typically 5% under the measured ones (in Carrier and Wei, arXiv:cond-mat/0403409), while its gaps are usually too narrow, and its spin splittings have had only one test against measurement (Sakano et al., arXiv:1205.3005)."}, "notes": ["The bands, and so the gap, were made self-consistent with spin–orbit coupling, with no atom moved.", "The crystal has an inversion, which with time reversal keeps every level twofold, so no band's spins are split.", "The ground state's gap with the coupling is from another run, whose band edges were sought in another way.", "Coordinates of k are in the reciprocal axes of the conventional cell.", "The remaining notes are on the crystal's structure and ground state.", "The gap of a halide in r²SCAN+rVV10 is typically 25 to 35% too narrow, by our tests.", "With spin–orbit coupling a gap in r²SCAN+rVV10 is usually too narrow, so it needn't be nearer the real one than the gap without."], "values": {"r²SCAN_gap_without_the_coupling_eV": 3.82, "r²SCAN_gap_with_the_coupling_eV": 3.67, "valence_top_at": "zone-boundary point k = (0, 0, 1.5)", "conduction_bottom_at": "near k = (0.33, 0.13, 0.33)", "valence_spin_splitting_meV": 0, "valence_spin_splitting_coefficient_α_eV_Å": 0, "conduction_split_off_energy_eV": 0.35, "conduction_spin_splitting_meV": 0, "conduction_spin_splitting_coefficient_α_eV_Å": 0}, "structure": {"cell": {"a": 9.936, "c": 19.944}, "sites": [["Rb", "18f", 0.0158, 0.4034, 0.9206], ["Sn", "3a", 0, 0, 0], ["Br", "6c", 0, 0, 0.3422], ["Br", "18f", 0.0084, 0.2518, 0.0853]], "relaxed_in": "r²SCAN+rVV10", "starting_structure": "a calculated one from the Alexandria database"}, "ground_state": {"method": "r²SCAN+rVV10", "program": "dft", "energy_above_hull_meV_per_atom": 27, "magnetic_order": "none"}, "notes_on_the_results": {"notes": ["Without the coupling, the conduction edge at the zone-boundary point k = (0.5, 0, 0.5) has three levels within 295 meV. With it, the second pair of levels there lies 337 meV higher than the first, and the third 502 meV higher. That fits one threefold level which the crystal field has split, with a split-off energy of 353 meV, though the levels' orbitals weren't examined.", "Without the coupling, the valence edge isn't a threefold level that lies clear of the other bands, so it gets no split-off energy."]}, "run_times": {"this_property": ["r²SCAN single point, 2 runs (15 atoms): 17 s (3×3×3 k-mesh) and 22 s (80 k-points) on 4 vCPUs (Intel Xeon).", "r²SCAN single point with band energies, 2 runs (15 atoms, 3×3×3 k-mesh): 12 s (bands at 44 k-points) and 15 s (bands at 34 k-points) on 16 vCPUs (Intel Xeon).", "r²SCAN+SOC single point with band energies (15 atoms, 3×3×3 k-mesh, with a search for the band edges over many further k-points): 21 s on 16 vCPUs (Intel Xeon).", "Together these used 15 vCPU-minutes."]}}